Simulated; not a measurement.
{"formula": "BiInS", "space_group": "Pnma", "property": "band gap under pressure", "method": {"name": "r²SCAN+rVV10, from cells of slightly less and more volume with the shape and atoms relaxed, at 0 K", "program": "dft", "known_error": "In our tests of r²SCAN on nine mostly stiff crystals without moments, the gap's dE/d ln V was on average 1.0 eV from the measured one and its dE/dP 7 meV per GPa, though a soft crystal's error per GPa can be many times that."}, "notes": ["The remaining notes are on the crystal's structure and ground state.", "The ground state's two gaps alone don't show whether spin–orbit coupling has inverted the bands.", "Without spin–orbit coupling, the gap in r²SCAN+rVV10 of a compound of Pb, Bi or Po can be far wider than the real one, as it is in PbTe and Bi₂Te₃.", "With spin–orbit coupling a gap in r²SCAN+rVV10 is usually too narrow, unless the bands are inverted, so it needn't be nearer the real one than the gap without."], "caution": "Some of these results are doubtful; see the notes after them.", "structure": {"cell": {"a": 17.024, "b": 4.121, "c": 4.923}, "sites": [["Bi", "4c", 0.0358, 0.25, 0.1834], ["In", "4c", 0.1755, 0.25, 0.856], ["S", "4c", 0.314, 0.25, 0.043]], "relaxed_in": "r²SCAN+rVV10", "starting_structure": "a guess, made by putting other elements into another crystal's structure, and relaxing or resizing it with learned potentials"}, "values": {"gap_slope_with_pressure_meV_per_GPa": -15.1, "gap_slope_with_log_volume_eV": 0.43, "least_direct_gap_slope_with_log_volume_eV": -1.1, "hydrostatic_bulk_modulus_GPa": 28.8}, "ground_state": {"method": "r²SCAN+rVV10", "program": "dft", "energy_above_hull_meV_per_atom": 0, "band_gap_eV": 0.84, "band_gap_with_spin_orbit_eV": 0.46, "magnetic_order": "none"}, "notes_on_the_results": {"notes": ["With 2% less and more volume (steps of 0.02 in ln V), and the shape and atoms relaxed, the pressure changes by +0.62 and −0.54 GPa, which is a bulk modulus of 28.8 GPa. Each 1% of volume changes a by 0.18%, b by 0.07% and c by 0.75%.", "The r²SCAN+rVV10 gap changes by −7 meV when squeezed and by +10 meV when stretched, so dE/d ln V is 0.43 eV and dE/dP is −15.1 meV per GPa.", "The least direct gap changes by +25 meV when squeezed and by −19 meV when stretched, so its dE/d ln V is −1.10 eV and its dE/dP is 38.2 meV per GPa.", "A slope of under 1 eV in the volume is within the method's error, so even its sign is unsure.", "Spin–orbit coupling may invert the bands, and these values, which leave it out, could then be far off.", "The remaining notes are on the crystal's structure and ground state.", "Learned potentials relaxed some other structures of this formula and put them higher, and DFT didn't calculate them, so one may still be lower."]}, "run_times": {"this_property": ["r²SCAN+rVV10 relaxation in a fixed cell, 6 runs (12 atoms, 120 k-points): from 8 s (1 step) to 19 s (4 steps) on 16 vCPUs (AMD EPYC), summing to 88 s.", "r²SCAN+rVV10 single point with band energies, 3 runs (12 atoms): from 7 s to 10 s (both of those: 64 k-points, bands at 54 k-points) on 16 vCPUs (AMD EPYC), summing to 26 s.", "Together these used 30 vCPU-minutes."]}}